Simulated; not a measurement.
{"formula": "Pd5Pt4Au", "space_group": "P4/mmm", "property": "magnetic ground state among collinear orders", "method": {"name": "r²SCAN", "program": "dft", "known_error": "On metals with no moment on V to Ni or in an f shell in our tests, it told rightly whether a magnet has a net moment or is an antiferromagnet in 4 of 7, gave moments to 7 of 18 that have no magnetic order, and made weak magnets' moments several times too large. Its competing phases and elements may have used any of our builds. Put on one zero, their energies agreed within 0.13 meV per atom in nine of ten, but about one magnetic run in fifty ended in another state."}, "notes": ["The moments are spins alone, and a site's is that within a sphere whose radius is about 0.4 of its atom's shortest bond.", "A label such as Pd1 counts that element's sites, in the structure's order.", "The values with spin–orbit coupling rest on a further run, with no atom moved and the spins started along c. All the others leave it out."], "caution": "Some of these results are doubtful; see the notes after them.", "structure": {"cell": {"a": 2.782, "c": 19.759}, "sites": [["Pd", "1a", 0, 0, 0], ["Pd", "2g", 0, 0, 0.1977], ["Pd", "2g", 0, 0, 0.3953], ["Pt", "2h", 0.5, 0.5, 0.0991], ["Pt", "2h", 0.5, 0.5, 0.2962], ["Au", "1d", 0.5, 0.5, 0.5]], "relaxed_in": "r²SCAN", "starting_structure": "a calculated one from the Alexandria database"}, "values": {"magnetic_order": "ferromagnetic", "kind_of_order_is_decided_in_this_method": false, "net_moment_μB_per_formula_unit": 2.43, "magnetisation_T": 0.19, "site_moments_μB": {"Pd1": 0.26, "Pd2": 0.31, "Pd3": 0.19, "Pt1": 0.32, "Pt2": 0.31}, "spin_polarisation_at_fermi_level_percent": -19, "with_spin_orbit": {"sizes_of_spin_moments_μB": {"Pd": 0.0, "Pt": 0.0}, "net_spin_moment_μB_per_formula_unit": 0.0}, "without_it_on_the_same_k_points": {"sizes_of_spin_moments_μB": {"Pd": 0.23, "Pt": 0.28}, "net_spin_moment_μB_per_formula_unit": 2.16}, "list_of_orders": [{"order": "parallel spins", "energy_meV_per_magnetic_atom": 0}, {"order": "spins opposed in all of the Pd3–Pd3 pairs at 4.13 Å", "energy_meV_per_magnetic_atom": 0.1}, {"order": "no moments", "energy_meV_per_magnetic_atom": 1.6}]}, "ground_state": {"method": "r²SCAN", "program": "dft", "energy_above_hull_meV_per_atom": 15}, "notes_on_the_results": {"notes": ["By their coarse meshes of k-points, the list's energies can be several meV off.", "The polarisation is averaged over about 0.1 eV, and is negative since it favours the minority spin.", "The magnetic order is undecided, since the lowest states are too close to rank with confidence. One of them has opposed spins and no net moment, and the values are for another. DFT often gives a metal weak moments that the real one lacks, so this one's may not be real.", "This is the lowest state found from 11 collinear starts. The list's distances and energies, per Pd or Pt atom, are from rougher runs with fewer k-points, on the structure relaxed from parallel spins. With the two compared states relaxed and with the full k-points, the best other state lies 0.1 meV per Pd or Pt atom higher.", "Its states at the Fermi level have no value with spin–orbit coupling, since the ground state and the further runs with it and without it don't all have the same net moment, which may or may not be the coupling's doing.", "The moments vanish in a run with spin–orbit coupling, so the magnetic order that is given may exist only without it."]}}